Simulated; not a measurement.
{"formula": "CaMg9Al3", "space_group": "C2/m", "property": "plasma frequency and Fermi velocity", "method": {"name": "r²SCAN", "program": "The DFT code and BoltzTraP2 26.3.1", "known_error": "In our tests on 28 metals, its plasma frequencies missed the measured ones by 13% in the median and were mostly too high, most of all in the magnets Fe and FeSn, at 1.7 and 2.6 times the measured."}, "notes": ["BoltzTraP2 interpolated the bands from 4599 irreducible k-points. The sums over the Fermi surface are at 300 K, without spin–orbit coupling. The plasma frequency is Drude's, unscreened. All electrons are taken to have one mean free path λ, which isn't calculated. Correlations that make electrons heavier are left out."], "structure": {"cell": {"a": 5.665, "b": 14.245, "c": 7.656, "beta": 111.38}, "sites": [["Ca", "2a", 0, 0, 0], ["Mg", "2c", 0, 0, 0.5], ["Mg", "8j", 0.1027, 0.3912, 0.2124], ["Mg", "8j", 0.1748, 0.1779, 0.3483], ["Al", "2d", 0, 0.5, 0.5], ["Al", "4e", 0.25, 0.25, 0]], "relaxed_in": "r²SCAN", "starting_structure": "a calculated one from the Alexandria database"}, "values": {"plasma_frequency_eV": 4.84, "rms_fermi_velocity_1e5_m_per_s": 7.11, "resistivity_times_mean_free_path_1e-16_ohm_m2": 16.1, "lowest_plasma_frequency_eV": 4.46, "highest_plasma_frequency_eV": 5.44, "resistivity_times_mean_free_path_along_best_axis_1e-16_ohm_m2": 13.7, "resistivity_times_mean_free_path_along_worst_axis_1e-16_ohm_m2": 17.9}, "ground_state": {"method": "r²SCAN", "program": "dft", "energy_above_hull_meV_per_atom": 35, "magnetic_order": "none"}, "notes_on_the_results": {"notes": ["The plasma frequency is 5.44 eV at 2° from a, 4.54 at 2° from the normal to the ab plane and 4.46 along b, with a root mean square of 4.84. On their own k-mesh, these sums have 0.39 states per eV and atom at the Fermi level.", "The resistivity times λ is 13.7 × 10⁻¹⁶ Ω m² along a, 17.3 normal to the ab plane and 17.9 along b, with a harmonic mean of 16.1."]}, "run_times": {"this_property": ["r²SCAN single point with band energies, 10 runs (13 atoms, 192 k-points): from 13 s (bands at 97 k-points) to 57 s (bands at 2,299 k-points) on 16 vCPUs (AMD EPYC), summing to 4.4 min.", "BoltzTraP2, band interpolation and Boltzmann transport, 4 runs (13 atoms, 6 bands): from 5 s (97 irreducible k-points) to 14 s (1,646 irreducible k-points) on 4 vCPUs (AMD EPYC), summing to 32 s.", "BoltzTraP2, band interpolation and Boltzmann transport (13 atoms, 6 bands, 4,599 irreducible k-points): 52 s on 32 vCPUs (AMD EPYC).", "Together these used 1.7 vCPU-hours."]}}